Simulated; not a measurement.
{"material": "amorphous Ti₀.₉Mg₀.₁O₁.₉ on GaN", "family": "amorphous insulators on GaN and silicon carbide", "design": {"channel": "GaN", "host": "Ti", "guest": "Mg", "share": 0.1, "nitrogen": 0}, "what": "one periodic stack of amorphous Ti₀.₉Mg₀.₁O₁.₉ and GaN(0001), with two interfaces", "formula": "Ga120Mg4Ti35H18N120O83", "method": "Quenched from the melt with the learned potential PET-MAD, and partly relaxed in r²SCAN with the channel's inner planes held. The barriers use this stack's line-up, HSE06 edges for the channel, and dielectric-dependent PBE0 edges for the vibrating glass. The channel is two mirrored halves, whose backs are capped with hydrogen and face each other across a gap.", "check_against_measurements": {"summary": "Barriers for holes were compared with 18 photoemission values from three groups, mostly of simple oxides on GaN. A change of insulator within one group's values was 0.63 eV off, against 1.03 eV for predicting no change, but among the metal oxides alone it was hardly better than predicting no change. Barriers for electrons failed the same check (1.6 eV off, no better than no change), and oxynitrides, the interface's own dipole and the other properties are unchecked.", "properties": {"barrier for holes": {"bar": "missed, with an error in a change of 0.63 eV, where 0.5 was allowed and predicting no change gives 1.03", "least_change_taken_as_resolved": "0.65 eV"}}, "failed": {"barrier for electrons": "an error in a change of 1.63 eV, against a bar of 0.50 and 1.60 for predicting no change"}}, "known_limit": "Against 12 measured cases on GaN and SiC, ten of this method's conduction edges were within about 0.8 eV, as often high as low. MgO's was about 3 eV too low, and that of an oxide of Al and Ti 1.5 eV too high. So a change in the barrier for electrons between insulators was no better than predicting none.", "caveats": ["By our own rule, a cell is partly crystallised if its cations' strongest Bragg peak is over half a perfect crystal's. Glassy ones have 0.15 to 0.4 of it, and some lie between.", "The hybrid's gaps of these glasses can miss those of real films by about 2 eV either way. Silica's is 9.9 eV against a measured 8.9 (Afanas'ev and Stesmans, 2000), and MgO's barriers on GaN are 2.3 eV for holes and 0.1 for electrons, against a measured 1.2 and 2.8 (Supardan and colleagues, 2019)."], "against_photoemission": "This very pair wasn't compared. In the check's TiO₂ on GaN, the insulator's conduction edge over the channel's valence edge is 0.53 eV above one group's measured value, and the barrier for holes is 0.34 eV above one group's measured value. This design may miss by another amount.", "quench_ps": 14.1, "partly_crystallised": false, "strongest_bragg_peak_of_the_cations": 0.358, "barriers_ev": {"electrons": 0.481, "holes": 1.015}, "r2scan_gap_at_one_k_point_ev": 2.418, "largest_force_left_ev_angstrom": 0.117, "structure_from_learned_potential": {"lattice_angstrom": [[9.567, 5.524, 0.0], [-9.567, 5.524, 0.0], [0.0, 0.0, 46.255]], "sites_fractional": [["Ga", 0.9991, 0.4995, 0.6075], ["Ga", 0.1676, 0.8395, 0.605], ["Ga", 0.9999, 0.0032, 0.6044], ["Ga", 0.1629, 0.3343, 0.6077], ["Ga", 0.3382, 0.6755, 0.6087], ["Ga", 0.3349, 0.1728, 0.6061], ["Ga", 0.5047, 0.5051, 0.6082], ["Ga", 0.6694, 0.8357, 0.6047], ["Ga", 0.4974, 0.0032, 0.6055], ["Ga", 0.6667, 0.3357, 0.6071], ["Ga", 0.8329, 0.6687, 0.6052], ["Ga", 0.8309, 0.1685, 0.6063], ["N", 0.1675, 0.6689, 0.5944], ["N", 0.3335, 0.0055, 0.5915], ["N", 0.1684, 0.1718, 0.5928], ["N", 0.3342, 0.5041, 0.5955], ["N", 0.5021, 0.8385, 0.5925], ["N", 0.5015, 0.3384, 0.5928], ["N", 0.6665, 0.6669, 0.5915], ["N", 0.8332, 0.0045, 0.592], ["N", 0.6647, 0.1689, 0.5924], ["N", 0.8342, 0.5012, 0.5929], ["N", 0.9994, 0.8343, 0.5913], ["N", 0.9988, 0.3349, 0.5922], ["Ga", 0.1667, 0.6664, 0.5512], ["Ga", 0.3336, 0.0011, 0.5499], ["Ga", 0.1673, 0.1678, 0.5505], ["Ga", 0.3338, 0.5006, 0.5518], ["Ga", 0.5, 0.8339, 0.5505], ["Ga", 0.5006, 0.3343, 0.5507], ["Ga", 0.6664, 0.6659, 0.55], ["Ga", 0.8331, 0.0009, 0.5501], ["Ga", 0.6665, 0.1672, 0.5505], ["Ga", 0.8335, 0.4998, 0.5507], ["Ga", 0.9997, 0.833, 0.5498], ["Ga", 0.9998, 0.3335, 0.5505], ["N", 0.0, 0.5, 0.5366], ["N", 0.1667, 0.8333, 0.5366], ["N", 0.0, 0.0, 0.5366], ["N", 0.1667, 0.3333, 0.5366], ["N", 0.3333, 0.6667, 0.5366], ["N", 0.3333, 0.1667, 0.5366], ["N", 0.5, 0.5, 0.5366], ["N", 0.6667, 0.8333, 0.5366], ["N", 0.5, 0.0, 0.5366], ["N", 0.6667, 0.3333, 0.5366], ["N", 0.8333, 0.6667, 0.5366], ["N", 0.8333, 0.1667, 0.5366], ["Ga", 0.0, 0.5, 0.4943], ["Ga", 0.1667, 0.8333, 0.4943], ["Ga", 0.0, 0.0, 0.4943], ["Ga", 0.1667, 0.3333, 0.4943], ["Ga", 0.3333, 0.6667, 0.4943], ["Ga", 0.3333, 0.1667, 0.4943], ["Ga", 0.5, 0.5, 0.4943], ["Ga", 0.6667, 0.8333, 0.4943], ["Ga", 0.5, 0.0, 0.4943], ["Ga", 0.6667, 0.3333, 0.4943], ["Ga", 0.8333, 0.6667, 0.4943], ["Ga", 0.8333, 0.1667, 0.4943], ["N", 0.1667, 0.6667, 0.4804], ["N", 0.3333, 1.0, 0.4804], ["N", 0.1667, 0.1667, 0.4804], ["N", 0.3333, 0.5, 0.4804], ["N", 0.5, 0.8333, 0.4804], ["N", 0.5, 0.3333, 0.4804], ["N", 0.6667, 0.6667, 0.4804], ["N", 0.8333, 1.0, 0.4804], ["N", 0.6667, 0.1667, 0.4804], ["N", 0.8333, 0.5, 0.4804], ["N", 0.0, 0.8333, 0.4804], ["N", 1.0, 0.3333, 0.4804], ["Ga", 0.1667, 0.6667, 0.4381], ["Ga", 0.3333, 1.0, 0.4381], ["Ga", 0.1667, 0.1667, 0.4381], ["Ga", 0.3333, 0.5, 0.4381], ["Ga", 0.5, 0.8333, 0.4381], ["Ga", 0.5, 0.3333, 0.4381], ["Ga", 0.6667, 0.6667, 0.4381], ["Ga", 0.8333, 1.0, 0.4381], ["Ga", 0.6667, 0.1667, 0.4381], ["Ga", 0.8333, 0.5, 0.4381], ["Ga", 0.0, 0.8333, 0.4381], ["Ga", 1.0, 0.3333, 0.4381], ["N", 0.0, 0.5, 0.4243], ["N", 0.1667, 0.8333, 0.4243], ["N", 0.0, 0.0, 0.4243], ["N", 0.1667, 0.3333, 0.4243], ["N", 0.3333, 0.6667, 0.4243], ["N", 0.3333, 0.1667, 0.4243], ["N", 0.5, 0.5, 0.4243], ["N", 0.6667, 0.8333, 0.4243], ["N", 0.5, 0.0, 0.4243], ["N", 0.6667, 0.3333, 0.4243], ["N", 0.8333, 0.6667, 0.4243], ["N", 0.8333, 0.1667, 0.4243], ["Ga", 0.0, 0.5, 0.382], ["Ga", 0.1667, 0.8333, 0.382], ["Ga", 0.0, 0.0, 0.382], ["Ga", 0.1667, 0.3333, 0.382], ["Ga", 0.3333, 0.6667, 0.382], ["Ga", 0.3333, 0.1667, 0.382], ["Ga", 0.5, 0.5, 0.382], ["Ga", 0.6667, 0.8333, 0.382], ["Ga", 0.5, 0.0, 0.382], ["Ga", 0.6667, 0.3333, 0.382], ["Ga", 0.8333, 0.6667, 0.382], ["Ga", 0.8333, 0.1667, 0.382], ["N", 0.1667, 0.6667, 0.3681], ["N", 0.3333, 1.0, 0.3681], ["N", 0.1667, 0.1667, 0.3681], ["N", 0.3333, 0.5, 0.3681], ["N", 0.5, 0.8333, 0.3681], ["N", 0.5, 0.3333, 0.3681], ["N", 0.6667, 0.6667, 0.3681], ["N", 0.8333, 1.0, 0.3681], ["N", 0.6667, 0.1667, 0.3681], ["N", 0.8333, 0.5, 0.3681], ["N", 0.0, 0.8333, 0.3681], ["N", 1.0, 0.3333, 0.3681], ["H", 0.3333, 1.0, 0.3461], ["H", 0.1667, 0.1667, 0.3461], ["H", 0.3333, 0.5, 0.3461], ["H", 0.5, 0.8333, 0.3461], ["H", 0.6667, 0.6667, 0.3461], ["H", 0.6667, 0.1667, 0.3461], ["H", 0.8333, 0.5, 0.3461], ["H", 0.0, 0.8333, 0.3461], ["H", 1.0, 0.3333, 0.3461], ["Ga", 0.9988, 0.502, 0.0016], ["Ga", 0.1678, 0.8317, 0.0002], ["Ga", 0.9992, 0.9988, 0.0014], ["Ga", 0.1673, 0.3301, 0.0001], ["Ga", 0.3286, 0.6618, 0.0002], ["Ga", 0.3296, 0.1618, 0.9987], ["Ga", 0.4995, 0.4996, 0.9995], ["Ga", 0.6682, 0.8316, 0.0003], ["Ga", 0.4987, 0.0007, 1.0], ["Ga", 0.6691, 0.3347, 0.9997], ["Ga", 0.8306, 0.664, 0.0009], ["Ga", 0.832, 0.1629, 0.0001], ["N", 0.1668, 0.667, 0.0153], ["N", 0.332, 0.9992, 0.0143], ["N", 0.1666, 0.1644, 0.0145], ["N", 0.3322, 0.4972, 0.014], ["N", 0.4987, 0.8314, 0.0123], ["N", 0.4976, 0.33, 0.0121], ["N", 0.6645, 0.6647, 0.0147], ["N", 0.8326, 0.9982, 0.0149], ["N", 0.667, 0.1664, 0.0138], ["N", 0.8316, 0.4993, 0.0153], ["N", 1.0, 0.8314, 0.0131], ["N", 0.9999, 0.3323, 0.0126], ["Ga", 0.167, 0.6671, 0.0566], ["Ga", 0.3332, 0.0002, 0.056], ["Ga", 0.1673, 0.1665, 0.0562], ["Ga", 0.3335, 0.4997, 0.056], ["Ga", 0.4998, 0.8331, 0.0555], ["Ga", 0.4996, 0.3327, 0.0552], ["Ga", 0.6662, 0.6663, 0.0563], ["Ga", 0.8331, 0.9998, 0.0565], ["Ga", 0.6668, 0.1669, 0.0559], ["Ga", 0.8328, 0.4998, 0.0566], ["Ga", 0.0002, 0.8328, 0.0559], ["Ga", 0.0001, 0.333, 0.0557], ["N", 0.0, 0.5, 0.07], ["N", 0.1667, 0.8333, 0.07], ["N", 0.0, 0.0, 0.07], ["N", 0.1667, 0.3333, 0.07], ["N", 0.3333, 0.6667, 0.07], ["N", 0.3333, 0.1667, 0.07], ["N", 0.5, 0.5, 0.07], ["N", 0.6667, 0.8333, 0.07], ["N", 0.5, 0.0, 0.07], ["N", 0.6667, 0.3333, 0.07], ["N", 0.8333, 0.6667, 0.07], ["N", 0.8333, 0.1667, 0.07], ["Ga", 0.0, 0.5, 0.1123], ["Ga", 0.1667, 0.8333, 0.1123], ["Ga", 0.0, 0.0, 0.1123], ["Ga", 0.1667, 0.3333, 0.1123], ["Ga", 0.3333, 0.6667, 0.1123], ["Ga", 0.3333, 0.1667, 0.1123], ["Ga", 0.5, 0.5, 0.1123], ["Ga", 0.6667, 0.8333, 0.1123], ["Ga", 0.5, 0.0, 0.1123], ["Ga", 0.6667, 0.3333, 0.1123], ["Ga", 0.8333, 0.6667, 0.1123], ["Ga", 0.8333, 0.1667, 0.1123], ["N", 0.1667, 0.6667, 0.1261], ["N", 0.3333, 1.0, 0.1261], ["N", 0.1667, 0.1667, 0.1261], ["N", 0.3333, 0.5, 0.1261], ["N", 0.5, 0.8333, 0.1261], ["N", 0.5, 0.3333, 0.1261], ["N", 0.6667, 0.6667, 0.1261], ["N", 0.8333, 1.0, 0.1261], ["N", 0.6667, 0.1667, 0.1261], ["N", 0.8333, 0.5, 0.1261], ["N", 0.0, 0.8333, 0.1261], ["N", 1.0, 0.3333, 0.1261], ["Ga", 0.1667, 0.6667, 0.1684], ["Ga", 0.3333, 1.0, 0.1684], ["Ga", 0.1667, 0.1667, 0.1684], ["Ga", 0.3333, 0.5, 0.1684], ["Ga", 0.5, 0.8333, 0.1684], ["Ga", 0.5, 0.3333, 0.1684], ["Ga", 0.6667, 0.6667, 0.1684], ["Ga", 0.8333, 1.0, 0.1684], ["Ga", 0.6667, 0.1667, 0.1684], ["Ga", 0.8333, 0.5, 0.1684], ["Ga", 0.0, 0.8333, 0.1684], ["Ga", 1.0, 0.3333, 0.1684], ["N", 0.0, 0.5, 0.1823], ["N", 0.1667, 0.8333, 0.1823], ["N", 0.0, 0.0, 0.1823], ["N", 0.1667, 0.3333, 0.1823], ["N", 0.3333, 0.6667, 0.1823], ["N", 0.3333, 0.1667, 0.1823], ["N", 0.5, 0.5, 0.1823], ["N", 0.6667, 0.8333, 0.1823], ["N", 0.5, 0.0, 0.1823], ["N", 0.6667, 0.3333, 0.1823], ["N", 0.8333, 0.6667, 0.1823], ["N", 0.8333, 0.1667, 0.1823], ["Ga", 0.0, 0.5, 0.2246], ["Ga", 0.1667, 0.8333, 0.2246], ["Ga", 0.0, 0.0, 0.2246], ["Ga", 0.1667, 0.3333, 0.2246], ["Ga", 0.3333, 0.6667, 0.2246], ["Ga", 0.3333, 0.1667, 0.2246], ["Ga", 0.5, 0.5, 0.2246], ["Ga", 0.6667, 0.8333, 0.2246], ["Ga", 0.5, 0.0, 0.2246], ["Ga", 0.6667, 0.3333, 0.2246], ["Ga", 0.8333, 0.6667, 0.2246], ["Ga", 0.8333, 0.1667, 0.2246], ["N", 0.1667, 0.6667, 0.2384], ["N", 0.3333, 1.0, 0.2384], ["N", 0.1667, 0.1667, 0.2384], ["N", 0.3333, 0.5, 0.2384], ["N", 0.5, 0.8333, 0.2384], ["N", 0.5, 0.3333, 0.2384], ["N", 0.6667, 0.6667, 0.2384], ["N", 0.8333, 1.0, 0.2384], ["N", 0.6667, 0.1667, 0.2384], ["N", 0.8333, 0.5, 0.2384], ["N", 0.0, 0.8333, 0.2384], ["N", 1.0, 0.3333, 0.2384], ["H", 0.3333, 1.0, 0.2605], ["H", 0.1667, 0.1667, 0.2605], ["H", 0.3333, 0.5, 0.2605], ["H", 0.5, 0.8333, 0.2605], ["H", 0.6667, 0.6667, 0.2605], ["H", 0.6667, 0.1667, 0.2605], ["H", 0.8333, 0.5, 0.2605], ["H", 0.0, 0.8333, 0.2605], ["H", 1.0, 0.3333, 0.2605], ["O", 0.8065, 0.4197, 0.7399], ["O", 0.5365, 0.715, 0.6914], ["O", 0.9884, 0.1117, 0.9135], ["O", 0.6145, 0.9947, 0.6899], ["O", 0.2814, 0.6224, 0.9616], ["O", 0.972, 0.2811, 0.8755], ["Ti", 0.3229, 0.0231, 0.6663], ["O", 0.7832, 0.8277, 0.9111], ["O", 0.805, 0.3057, 0.6906], ["O", 0.1878, 0.3104, 0.9604], ["Ti", 0.986, 0.6682, 0.8381], ["O", 0.1051, 0.6712, 0.7419], ["Ti", 0.1694, 0.9705, 0.8709], ["O", 0.7006, 0.545, 0.9152], ["O", 0.9597, 0.8703, 0.7941], ["Ti", 0.7263, 0.9965, 0.7226], ["Ti", 0.6629, 0.6926, 0.6708], ["O", 0.1799, 0.8873, 0.6438], ["Ti", 0.7937, 0.1137, 0.8783], ["Ti", 0.1301, 0.2509, 0.8767], ["Ti", 0.8692, 0.8027, 0.7601], ["O", 0.9801, 0.4718, 0.6476], ["O", 0.1511, 0.8593, 0.8336], ["O", 0.3586, 0.7647, 0.8199], ["O", 0.1034, 0.0834, 0.8633], ["O", 0.6714, 0.8034, 0.6431], ["O", 0.4961, 0.423, 0.8173], ["O", 0.0267, 0.8657, 0.738], ["O", 0.8232, 0.3511, 0.9124], ["Ti", 0.5086, 0.689, 0.7585], ["O", 0.7579, 0.1465, 0.7429], ["O", 0.5921, 0.3661, 0.8679], ["O", 0.4795, 0.0243, 0.6455], ["O", 0.1593, 0.1725, 0.7346], ["O", 0.84, 0.8234, 0.6896], ["O", 0.4971, 0.6679, 0.9182], ["Ti", 0.6527, 0.653, 0.9374], ["Ti", 0.3064, 0.3179, 0.8124], ["Ti", 0.1576, 0.6574, 0.9401], ["O", 0.8435, 0.6707, 0.6454], ["O", 0.9983, 0.0201, 0.9613], ["O", 0.06, 0.4004, 0.7047], ["Ti", 0.6454, 0.1636, 0.6704], ["O", 0.4931, 0.0282, 0.9608], ["Ti", 0.9785, 0.8449, 0.6644], ["O", 0.2916, 0.1239, 0.9586], ["O", 0.5794, 0.861, 0.7429], ["O", 0.8378, 0.618, 0.7646], ["Ti", 0.152, 0.9506, 0.7998], ["Ti", 0.1355, 0.8114, 0.7125], ["O", 0.3213, 0.9045, 0.6957], ["Ti", 0.6785, 0.5027, 0.7362], ["O", 0.6727, 0.5021, 0.6954], ["Ti", 0.4324, 0.7993, 0.6815], ["O", 0.8106, 0.9799, 0.8593], ["O", 0.8041, 0.5659, 0.8274], ["Ti", 0.8193, 0.5072, 0.9367], ["O", 0.562, 0.7147, 0.794], ["Mg", 0.5215, 0.7546, 0.8332], ["O", 0.8024, 0.643, 0.9615], ["O", 0.2507, 0.301, 0.9076], ["Ti", 0.014, 0.0332, 0.7166], ["Ti", 0.5289, 0.1821, 0.8747], ["O", 0.2597, 0.9065, 0.7784], ["Ti", 0.3402, 0.988, 0.936], ["Ti", 0.4967, 0.3453, 0.6721], ["Ti", 0.5069, 0.832, 0.9073], ["Ti", 0.8411, 0.0006, 0.9394], ["Ti", 0.9811, 0.3222, 0.6661], ["O", 0.3508, 0.5098, 0.732], ["O", 0.3697, 0.7294, 0.6472], ["O", 0.1329, 0.9766, 0.6914], ["O", 0.2266, 0.3503, 0.8453], ["O", 0.8551, 0.9511, 0.7435], ["O", 0.3529, 0.1933, 0.6467], ["O", 0.1571, 0.5122, 0.9134], ["O", 0.3159, 0.6619, 0.7644], ["O", 0.6507, 0.6777, 0.8551], ["O", 0.6686, 0.1459, 0.8614], ["Mg", 0.8367, 0.5071, 0.6695], ["O", 0.9169, 0.1133, 0.7015], ["O", 0.3564, 0.0779, 0.8605], ["O", 0.5042, 0.1819, 0.6879], ["O", 0.9568, 0.7917, 0.8669], ["O", 0.5115, 0.3711, 0.7485], ["O", 0.2395, 0.1322, 0.8072], ["O", 0.5024, 0.5234, 0.9599], ["O", 0.3782, 0.3325, 0.6984], ["O", 0.4996, 0.1311, 0.9123], ["O", 0.8128, 0.1787, 0.646], ["O", 0.6647, 0.3347, 0.6473], ["Ti", 0.9651, 0.5518, 0.765], ["O", 0.5342, 0.5084, 0.6483], ["Ti", 0.8851, 0.3136, 0.728], ["O", 0.9986, 0.5439, 0.9632], ["Ti", 0.1596, 0.1617, 0.9379], ["O", 0.6921, 0.0181, 0.9125], ["O", 0.0099, 0.6958, 0.6889], ["O", 0.5135, 0.8286, 0.8712], ["O", 0.9962, 0.6153, 0.9143], ["O", 0.3365, 0.8291, 0.9173], ["Ti", 0.3321, 0.3374, 0.7384], ["Mg", 0.3196, 0.4926, 0.9354], ["Mg", 0.6744, 0.1779, 0.9386], ["O", 0.985, 0.9791, 0.6431], ["O", 0.7032, 0.3496, 0.9605], ["O", 0.1974, 0.8315, 0.9603], ["O", 0.6648, 0.6633, 0.7442], ["O", 0.0546, 0.6299, 0.8008], ["O", 0.2759, 0.6683, 0.7026], ["Ti", 0.9932, 0.4614, 0.8942], ["O", 0.0148, 0.5555, 0.8595], ["O", 0.1157, 0.3179, 0.6464], ["Ti", 0.2561, 0.7438, 0.7913], ["O", 0.7028, 0.8333, 0.9608], ["Ti", 0.8082, 0.8208, 0.8729], ["Ti", 0.6333, 0.5059, 0.8428], ["Ti", 0.2015, 0.5457, 0.7303], ["O", 0.2827, 0.365, 0.7779], ["O", 0.812, 0.1291, 0.9605], ["O", 0.1984, 0.9937, 0.9099], ["O", 0.0218, 0.4193, 0.7574]]}, "structure_after_r2scan": {"lattice_angstrom": [[9.567, 5.524, 0.0], [-9.567, 5.524, 0.0], [0.0, 0.0, 46.255]], "sites_fractional": [["Ga", 0.9991, 0.4983, 0.6073], ["Ga", 0.1678, 0.8383, 0.605], ["Ga", 0.9997, 0.0012, 0.6047], ["Ga", 0.1627, 0.3328, 0.6076], ["Ga", 0.338, 0.6739, 0.6091], ["Ga", 0.3348, 0.1713, 0.6062], ["Ga", 0.5045, 0.503, 0.6081], ["Ga", 0.6691, 0.8336, 0.6051], ["Ga", 0.4978, 0.0022, 0.6052], ["Ga", 0.6663, 0.334, 0.6072], ["Ga", 0.833, 0.6668, 0.6052], ["Ga", 0.8306, 0.1672, 0.6062], ["N", 0.1679, 0.6678, 0.5945], ["N", 0.3336, 0.0045, 0.5915], ["N", 0.1679, 0.1701, 0.593], ["N", 0.3342, 0.5029, 0.5956], ["N", 0.502, 0.8367, 0.5928], ["N", 0.5015, 0.3368, 0.5928], ["N", 0.6666, 0.6656, 0.5917], ["N", 0.833, 0.0028, 0.5922], ["N", 0.665, 0.1681, 0.5923], ["N", 0.834, 0.4995, 0.5929], ["N", 0.9994, 0.833, 0.5914], ["N", 0.9985, 0.3336, 0.5922], ["Ga", 0.1668, 0.6663, 0.5513], ["Ga", 0.3336, 0.001, 0.5499], ["Ga", 0.1672, 0.1676, 0.5506], ["Ga", 0.3337, 0.5006, 0.5518], ["Ga", 0.5, 0.8336, 0.5506], ["Ga", 0.5006, 0.3342, 0.5508], ["Ga", 0.6664, 0.6659, 0.5501], ["Ga", 0.8331, 0.0006, 0.5502], ["Ga", 0.6666, 0.1672, 0.5504], ["Ga", 0.8334, 0.4996, 0.5507], ["Ga", 0.9997, 0.8329, 0.5499], ["Ga", 0.9998, 0.3334, 0.5505], ["N", 0.0, 0.5, 0.5366], ["N", 0.1667, 0.8333, 0.5366], ["N", 0.0, 0.0, 0.5366], ["N", 0.1667, 0.3333, 0.5366], ["N", 0.3333, 0.6667, 0.5366], ["N", 0.3333, 0.1667, 0.5366], ["N", 0.5, 0.5, 0.5366], ["N", 0.6667, 0.8333, 0.5366], ["N", 0.5, 0.0, 0.5366], ["N", 0.6667, 0.3333, 0.5366], ["N", 0.8333, 0.6667, 0.5366], ["N", 0.8333, 0.1667, 0.5366], ["Ga", 0.0, 0.5, 0.4943], ["Ga", 0.1667, 0.8333, 0.4943], ["Ga", 0.0, 0.0, 0.4943], ["Ga", 0.1667, 0.3333, 0.4943], ["Ga", 0.3333, 0.6667, 0.4943], ["Ga", 0.3333, 0.1667, 0.4943], ["Ga", 0.5, 0.5, 0.4943], ["Ga", 0.6667, 0.8333, 0.4943], ["Ga", 0.5, 0.0, 0.4943], ["Ga", 0.6667, 0.3333, 0.4943], ["Ga", 0.8333, 0.6667, 0.4943], ["Ga", 0.8333, 0.1667, 0.4943], ["N", 0.1667, 0.6667, 0.4804], ["N", 0.3333, 1.0, 0.4804], ["N", 0.1667, 0.1667, 0.4804], ["N", 0.3333, 0.5, 0.4804], ["N", 0.5, 0.8333, 0.4804], ["N", 0.5, 0.3333, 0.4804], ["N", 0.6667, 0.6667, 0.4804], ["N", 0.8333, 1.0, 0.4804], ["N", 0.6667, 0.1667, 0.4804], ["N", 0.8333, 0.5, 0.4804], ["N", 0.0, 0.8333, 0.4804], ["N", 1.0, 0.3333, 0.4804], ["Ga", 0.1667, 0.6667, 0.4381], ["Ga", 0.3333, 1.0, 0.4381], ["Ga", 0.1667, 0.1667, 0.4381], ["Ga", 0.3333, 0.5, 0.4381], ["Ga", 0.5, 0.8333, 0.4381], ["Ga", 0.5, 0.3333, 0.4381], ["Ga", 0.6667, 0.6667, 0.4381], ["Ga", 0.8333, 1.0, 0.4381], ["Ga", 0.6667, 0.1667, 0.4381], ["Ga", 0.8333, 0.5, 0.4381], ["Ga", 0.0, 0.8333, 0.4381], ["Ga", 1.0, 0.3333, 0.4381], ["N", 0.0, 0.5, 0.4243], ["N", 0.1667, 0.8333, 0.4243], ["N", 0.0, 0.0, 0.4243], ["N", 0.1667, 0.3333, 0.4243], ["N", 0.3333, 0.6667, 0.4243], ["N", 0.3333, 0.1667, 0.4243], ["N", 0.5, 0.5, 0.4243], ["N", 0.6667, 0.8333, 0.4243], ["N", 0.5, 0.0, 0.4243], ["N", 0.6667, 0.3333, 0.4243], ["N", 0.8333, 0.6667, 0.4243], ["N", 0.8333, 0.1667, 0.4243], ["Ga", 0.0, 0.5, 0.382], ["Ga", 0.1667, 0.8333, 0.382], ["Ga", 0.0, 0.0, 0.382], ["Ga", 0.1667, 0.3333, 0.382], ["Ga", 0.3333, 0.6667, 0.382], ["Ga", 0.3333, 0.1667, 0.382], ["Ga", 0.5, 0.5, 0.382], ["Ga", 0.6667, 0.8333, 0.382], ["Ga", 0.5, 0.0, 0.382], ["Ga", 0.6667, 0.3333, 0.382], ["Ga", 0.8333, 0.6667, 0.382], ["Ga", 0.8333, 0.1667, 0.382], ["N", 0.1667, 0.6667, 0.3681], ["N", 0.3333, 1.0, 0.3681], ["N", 0.1667, 0.1667, 0.3681], ["N", 0.3333, 0.5, 0.3681], ["N", 0.5, 0.8333, 0.3681], ["N", 0.5, 0.3333, 0.3681], ["N", 0.6667, 0.6667, 0.3681], ["N", 0.8333, 1.0, 0.3681], ["N", 0.6667, 0.1667, 0.3681], ["N", 0.8333, 0.5, 0.3681], ["N", 0.0, 0.8333, 0.3681], ["N", 1.0, 0.3333, 0.3681], ["H", 0.3333, 1.0, 0.3461], ["H", 0.1667, 0.1667, 0.3461], ["H", 0.3333, 0.5, 0.3461], ["H", 0.5, 0.8333, 0.3461], ["H", 0.6667, 0.6667, 0.3461], ["H", 0.6667, 0.1667, 0.3461], ["H", 0.8333, 0.5, 0.3461], ["H", 0.0, 0.8333, 0.3461], ["H", 1.0, 0.3333, 0.3461], ["Ga", 0.9994, 0.5022, 0.0014], ["Ga", 0.1686, 0.8314, 0.0004], ["Ga", 0.0001, 0.9991, 0.0016], ["Ga", 0.1687, 0.3295, 0.9995], ["Ga", 0.3286, 0.661, 0.0001], ["Ga", 0.3306, 0.1616, 0.9991], ["Ga", 0.5002, 0.4999, 0.9993], ["Ga", 0.6692, 0.8315, 0.0004], ["Ga", 0.4994, 0.0004, 0.0003], ["Ga", 0.6701, 0.3349, 0.9996], ["Ga", 0.8311, 0.6637, 0.0009], ["Ga", 0.8326, 0.1628, 0.9999], ["N", 0.1673, 0.6666, 0.0152], ["N", 0.3329, 0.9988, 0.0144], ["N", 0.1675, 0.1645, 0.0145], ["N", 0.3329, 0.4968, 0.0138], ["N", 0.4993, 0.8308, 0.0122], ["N", 0.4988, 0.3305, 0.0121], ["N", 0.6653, 0.6646, 0.0146], ["N", 0.8335, 0.9984, 0.0149], ["N", 0.6679, 0.1664, 0.0137], ["N", 0.8325, 0.4994, 0.0152], ["N", 0.0006, 0.8314, 0.0131], ["N", 0.0012, 0.3324, 0.0123], ["Ga", 0.167, 0.667, 0.0566], ["Ga", 0.3332, 0.0002, 0.0562], ["Ga", 0.1673, 0.1668, 0.0563], ["Ga", 0.3334, 0.4995, 0.0559], ["Ga", 0.4998, 0.833, 0.0555], ["Ga", 0.4998, 0.3329, 0.0552], ["Ga", 0.6663, 0.6662, 0.0563], ["Ga", 0.8332, 0.9999, 0.0565], ["Ga", 0.667, 0.167, 0.0559], ["Ga", 0.833, 0.4998, 0.0566], ["Ga", 0.0002, 0.8328, 0.0559], ["Ga", 0.0004, 0.3331, 0.0555], ["N", 0.0, 0.5, 0.07], ["N", 0.1667, 0.8333, 0.07], ["N", 0.0, 0.0, 0.07], ["N", 0.1667, 0.3333, 0.07], ["N", 0.3333, 0.6667, 0.07], ["N", 0.3333, 0.1667, 0.07], ["N", 0.5, 0.5, 0.07], ["N", 0.6667, 0.8333, 0.07], ["N", 0.5, 0.0, 0.07], ["N", 0.6667, 0.3333, 0.07], ["N", 0.8333, 0.6667, 0.07], ["N", 0.8333, 0.1667, 0.07], ["Ga", 0.0, 0.5, 0.1123], ["Ga", 0.1667, 0.8333, 0.1123], ["Ga", 0.0, 0.0, 0.1123], ["Ga", 0.1667, 0.3333, 0.1123], ["Ga", 0.3333, 0.6667, 0.1123], ["Ga", 0.3333, 0.1667, 0.1123], ["Ga", 0.5, 0.5, 0.1123], ["Ga", 0.6667, 0.8333, 0.1123], ["Ga", 0.5, 0.0, 0.1123], ["Ga", 0.6667, 0.3333, 0.1123], ["Ga", 0.8333, 0.6667, 0.1123], ["Ga", 0.8333, 0.1667, 0.1123], ["N", 0.1667, 0.6667, 0.1261], ["N", 0.3333, 1.0, 0.1261], ["N", 0.1667, 0.1667, 0.1261], ["N", 0.3333, 0.5, 0.1261], ["N", 0.5, 0.8333, 0.1261], ["N", 0.5, 0.3333, 0.1261], ["N", 0.6667, 0.6667, 0.1261], ["N", 0.8333, 1.0, 0.1261], ["N", 0.6667, 0.1667, 0.1261], ["N", 0.8333, 0.5, 0.1261], ["N", 0.0, 0.8333, 0.1261], ["N", 1.0, 0.3333, 0.1261], ["Ga", 0.1667, 0.6667, 0.1684], ["Ga", 0.3333, 1.0, 0.1684], ["Ga", 0.1667, 0.1667, 0.1684], ["Ga", 0.3333, 0.5, 0.1684], ["Ga", 0.5, 0.8333, 0.1684], ["Ga", 0.5, 0.3333, 0.1684], ["Ga", 0.6667, 0.6667, 0.1684], ["Ga", 0.8333, 1.0, 0.1684], ["Ga", 0.6667, 0.1667, 0.1684], ["Ga", 0.8333, 0.5, 0.1684], ["Ga", 0.0, 0.8333, 0.1684], ["Ga", 1.0, 0.3333, 0.1684], ["N", 0.0, 0.5, 0.1823], ["N", 0.1667, 0.8333, 0.1823], ["N", 0.0, 0.0, 0.1823], ["N", 0.1667, 0.3333, 0.1823], ["N", 0.3333, 0.6667, 0.1823], ["N", 0.3333, 0.1667, 0.1823], ["N", 0.5, 0.5, 0.1823], ["N", 0.6667, 0.8333, 0.1823], ["N", 0.5, 0.0, 0.1823], ["N", 0.6667, 0.3333, 0.1823], ["N", 0.8333, 0.6667, 0.1823], ["N", 0.8333, 0.1667, 0.1823], ["Ga", 0.0, 0.5, 0.2246], ["Ga", 0.1667, 0.8333, 0.2246], ["Ga", 0.0, 0.0, 0.2246], ["Ga", 0.1667, 0.3333, 0.2246], ["Ga", 0.3333, 0.6667, 0.2246], ["Ga", 0.3333, 0.1667, 0.2246], ["Ga", 0.5, 0.5, 0.2246], ["Ga", 0.6667, 0.8333, 0.2246], ["Ga", 0.5, 0.0, 0.2246], ["Ga", 0.6667, 0.3333, 0.2246], ["Ga", 0.8333, 0.6667, 0.2246], ["Ga", 0.8333, 0.1667, 0.2246], ["N", 0.1667, 0.6667, 0.2384], ["N", 0.3333, 1.0, 0.2384], ["N", 0.1667, 0.1667, 0.2384], ["N", 0.3333, 0.5, 0.2384], ["N", 0.5, 0.8333, 0.2384], ["N", 0.5, 0.3333, 0.2384], ["N", 0.6667, 0.6667, 0.2384], ["N", 0.8333, 1.0, 0.2384], ["N", 0.6667, 0.1667, 0.2384], ["N", 0.8333, 0.5, 0.2384], ["N", 0.0, 0.8333, 0.2384], ["N", 1.0, 0.3333, 0.2384], ["H", 0.3333, 1.0, 0.2605], ["H", 0.1667, 0.1667, 0.2605], ["H", 0.3333, 0.5, 0.2605], ["H", 0.5, 0.8333, 0.2605], ["H", 0.6667, 0.6667, 0.2605], ["H", 0.6667, 0.1667, 0.2605], ["H", 0.8333, 0.5, 0.2605], ["H", 0.0, 0.8333, 0.2605], ["H", 1.0, 0.3333, 0.2605], ["O", 0.8062, 0.421, 0.7393], ["O", 0.5353, 0.705, 0.6918], ["O", 0.992, 0.1071, 0.9135], ["O", 0.613, 0.9888, 0.6897], ["O", 0.2816, 0.6208, 0.9615], ["O", 0.9665, 0.2725, 0.8764], ["Ti", 0.3264, 0.0192, 0.6661], ["O", 0.7852, 0.8283, 0.9116], ["O", 0.8036, 0.3016, 0.6906], ["O", 0.1918, 0.3086, 0.9601], ["Ti", 0.9816, 0.6597, 0.8389], ["O", 0.1038, 0.6677, 0.7429], ["Ti", 0.1621, 0.9587, 0.873], ["O", 0.7041, 0.547, 0.9149], ["O", 0.9732, 0.8739, 0.7941], ["Ti", 0.7273, 0.9925, 0.7224], ["Ti", 0.6646, 0.6874, 0.6707], ["O", 0.1797, 0.8828, 0.6439], ["Ti", 0.7873, 0.1069, 0.8777], ["Ti", 0.1245, 0.2404, 0.8769], ["Ti", 0.8719, 0.7997, 0.7613], ["O", 0.9787, 0.4684, 0.6474], ["O", 0.1472, 0.8487, 0.8353], ["O", 0.3458, 0.7384, 0.8223], ["O", 0.1012, 0.0728, 0.8633], ["O", 0.6727, 0.8006, 0.6436], ["O", 0.4944, 0.4382, 0.8171], ["O", 0.0203, 0.8533, 0.7375], ["O", 0.8231, 0.3514, 0.9129], ["Ti", 0.5107, 0.6894, 0.7592], ["O", 0.7586, 0.1427, 0.7428], ["O", 0.5678, 0.3529, 0.8679], ["O", 0.4816, 0.0232, 0.645], ["O", 0.1557, 0.1608, 0.7336], ["O", 0.8412, 0.815, 0.6897], ["O", 0.4991, 0.6707, 0.9181], ["Ti", 0.6551, 0.6531, 0.9375], ["Ti", 0.3058, 0.3142, 0.8124], ["Ti", 0.1601, 0.6576, 0.9397], ["O", 0.8435, 0.6655, 0.6454], ["O", 0.9999, 0.0192, 0.9616], ["O", 0.0559, 0.3937, 0.705], ["Ti", 0.6455, 0.1573, 0.6704], ["O", 0.4942, 0.0253, 0.9609], ["Ti", 0.9807, 0.8396, 0.664], ["O", 0.2953, 0.1224, 0.9592], ["O", 0.5727, 0.8548, 0.7414], ["O", 0.8306, 0.6118, 0.7663], ["Ti", 0.1629, 0.9496, 0.8024], ["Ti", 0.136, 0.803, 0.712], ["O", 0.3216, 0.9012, 0.6954], ["Ti", 0.6743, 0.5, 0.7364], ["O", 0.6711, 0.4982, 0.6954], ["Ti", 0.4319, 0.7894, 0.6826], ["O", 0.8103, 0.9746, 0.8592], ["O", 0.7973, 0.557, 0.8299], ["Ti", 0.8222, 0.5072, 0.9369], ["O", 0.571, 0.7299, 0.7941], ["Mg", 0.5219, 0.7496, 0.8342], ["O", 0.8028, 0.6429, 0.9615], ["O", 0.2495, 0.2961, 0.9069], ["Ti", 0.0089, 0.0188, 0.7164], ["Ti", 0.5209, 0.1723, 0.875], ["O", 0.2635, 0.8972, 0.781], ["Ti", 0.34, 0.9883, 0.9372], ["Ti", 0.4959, 0.341, 0.6719], ["Ti", 0.5059, 0.8331, 0.9075], ["Ti", 0.8435, 0.9995, 0.9398], ["Ti", 0.9809, 0.3208, 0.6659], ["O", 0.343, 0.4983, 0.7318], ["O", 0.3685, 0.7242, 0.648], ["O", 0.1301, 0.9662, 0.6917], ["O", 0.2174, 0.3367, 0.8449], ["O", 0.851, 0.9422, 0.7439], ["O", 0.3524, 0.1892, 0.6466], ["O", 0.1575, 0.5086, 0.9137], ["O", 0.3133, 0.6499, 0.7657], ["O", 0.6453, 0.6742, 0.8564], ["O", 0.665, 0.1444, 0.8612], ["Mg", 0.834, 0.5011, 0.6695], ["O", 0.9092, 0.0972, 0.7012], ["O", 0.3492, 0.0556, 0.8622], ["O", 0.5036, 0.1765, 0.6875], ["O", 0.9548, 0.7858, 0.8682], ["O", 0.5085, 0.366, 0.7488], ["O", 0.2623, 0.1332, 0.8094], ["O", 0.5036, 0.5241, 0.9597], ["O", 0.3765, 0.3261, 0.6982], ["O", 0.4988, 0.1272, 0.9128], ["O", 0.8122, 0.1761, 0.646], ["O", 0.6638, 0.3316, 0.6474], ["Ti", 0.9611, 0.5485, 0.7653], ["O", 0.5348, 0.5042, 0.6481], ["Ti", 0.8815, 0.3114, 0.7281], ["O", 0.9984, 0.5439, 0.963], ["Ti", 0.1614, 0.1575, 0.9375], ["O", 0.6933, 0.0181, 0.9124], ["O", 0.0122, 0.687, 0.6884], ["O", 0.5153, 0.8339, 0.8712], ["O", 0.9988, 0.6144, 0.914], ["O", 0.3324, 0.8262, 0.9174], ["Ti", 0.3278, 0.3278, 0.7381], ["Mg", 0.3203, 0.491, 0.9355], ["Mg", 0.6753, 0.1773, 0.9386], ["O", 0.9856, 0.9744, 0.6433], ["O", 0.7044, 0.349, 0.9604], ["O", 0.1979, 0.8303, 0.9605], ["O", 0.6614, 0.6588, 0.7445], ["O", 0.0486, 0.6207, 0.8016], ["O", 0.2741, 0.665, 0.7042], ["Ti", 0.9936, 0.4568, 0.8947], ["O", 0.0152, 0.5483, 0.8597], ["O", 0.1145, 0.3149, 0.6463], ["Ti", 0.2512, 0.729, 0.793], ["O", 0.7046, 0.8338, 0.9609], ["Ti", 0.8064, 0.8166, 0.8735], ["Ti", 0.6247, 0.5012, 0.8442], ["Ti", 0.1978, 0.5371, 0.7313], ["O", 0.2722, 0.3477, 0.7774], ["O", 0.8139, 0.1288, 0.9603], ["O", 0.1949, 0.9968, 0.9119], ["O", 0.0181, 0.4156, 0.7577]]}, "definitions": "The barrier for holes is the channel's valence edge less the insulator's, and that for electrons is the insulator's conduction edge less the channel's. By our own rule, the glass's valence edge passes over one filled level for every 20 anions, which in oxides usually puts it 0.2 to 0.7 eV under the highest, and with nitrogen can put it further. Its conduction edge passes over up to as many empty levels that are spread over fewer than ten atoms.", "run_times": ["r²SCAN and HSE06 on the channel's crystal (4 atoms): 11 s on 16 vCPUs (Intel Xeon).", "melt, quench and vibrations of the glass with PET-MAD, 6 runs (107 atoms): 1,479 to 1,655 s each on 4 vCPUs (Intel Xeon).", "r²SCAN relaxation of the glass in the DFT code, 6 runs (107 atoms): 259 to 1,138 s each on 16 vCPUs (Intel Xeon).", "levels of the glass in the DFT code, once with HSE06 and twice with dielectric-dependent PBE0, 6 runs (107 atoms): 349 to 669 s each on 16 vCPUs (AMD EPYC, Intel Xeon).", "melt and quench of the insulator on the channel with PET-MAD, 10 runs (290 atoms): 891 to 1,621 s each on 16 vCPUs (AMD EPYC, Intel Xeon).", "r²SCAN relaxation of the stack in the DFT code, 10 runs (380 atoms): 381 to 941 s each on 16 vCPUs (AMD EPYC, Intel Xeon)."]}